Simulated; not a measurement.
{"formula": "KRhO2", "space_group": "P6_3/mmc", "property": "effective masses", "method": {"name": "r²SCAN without spin–orbit coupling or phonons, as the bare bands' conductivity masses, averaged over each edge's carriers at 300 K", "program": "The DFT code and BoltzTraP2 26.3.1"}, "notes": ["A carrier's mass is the harmonic mean over directions.", "The distance to the next band is the least at one k-point, among the states within 0.1 eV of the edge.", "Coordinates of k are in the reciprocal axes of the conventional cell.", "The remaining notes are on the crystal's structure and ground state.", "In our tests on compounds of Rh, Ir, Pd, Pt or Au with oxygen or a halogen, the gap in r²SCAN was typically 30 to 50% narrower than HSE06's, which may itself be too wide."], "caution": "Some of these results are doubtful; see the notes after them.", "structure": {"cell": {"a": 3.191, "c": 11.394}, "sites": [["K", "2c", "1/3", "2/3", 0.25], ["Rh", "2a", 0, 0, 0], ["O", "4f", "1/3", "2/3", 0.5851]], "relaxed_in": "r²SCAN", "starting_structure": "a calculated one from the Open Quantum Materials Database"}, "values": {"electron_mass_mₑ": 1.6, "electron_masses_by_direction_mₑ": {"in the ab plane": 1.4, "along c": 2.1}, "electron_density_of_states_mass_mₑ": 4.8, "effective_density_of_conduction_states_at_300_K_per_cm3": 2.7e+20, "conduction_bottom_at": "near k = (0.31, 0, 0)", "distance_to_the_next_conduction_band_eV": 0.07, "hole_mass_mₑ": 5.4, "hole_masses_by_direction_mₑ": {"in the ab plane": 5.2, "along c": 5.9}, "hole_density_of_states_mass_mₑ": 11, "effective_density_of_valence_states_at_300_K_per_cm3": 9.4e+20, "valence_top_at": "near k = (0.1, 0, 0)", "distance_to_the_next_valence_band_eV": 0.0}, "ground_state": {"method": "r²SCAN", "program": "dft", "energy_above_hull_meV_per_atom": 0, "magnetic_order": "none"}, "notes_on_the_results": {"notes": ["The gap of these bands, 1.75 eV, is well under HSE06's with spin–orbit coupling, 3.23, but HSE06 can overstate the gaps of such compounds, so either may be the nearer."], "on_the_method": {"known_error": "We have no test on bands as narrow as its holes', whose masses depend strongly on the functional, and whose real carriers often hop as small polarons."}}, "run_times": {"this_property": ["r²SCAN single point with band energies, 4 runs (8 atoms, 98 k-points): from 6 s (bands at 1 k-point) to 12 s (bands at 196 k-points) on 4 vCPUs (Intel Xeon), summing to 37 s.", "r²SCAN single point with band energies, 2 runs (8 atoms, 98 k-points, bands at 320 k-points): 7 to 8 s each on 16 vCPUs (Intel Xeon).", "BoltzTraP2, band interpolation and Boltzmann transport (8 atoms, 8 bands, 387 irreducible k-points): 13 s on 4 vCPUs (AMD EPYC).", "Together these used 7.3 vCPU-minutes."]}}